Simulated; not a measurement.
{"series": "Al0.67Sc0.33N with n La on cation sites, in a cell of 48 formula units, as a film at -1% strain", "what_changes": "the number n", "about": "These values are gathered from the members' own records, and the series may have further members that aren't given here. A pair of members is compared in the methods that have both. The methods disagree on it if two put it in opposite orders, each by more than any stated margin, and it's otherwise too close to tell if one is within that margin. Signs are counted likewise. A percentage is null where the mean size is within the margin. Agreement between methods doesn't show that they're right.", "quantities": [{"quantity": "the wurtzite phase's gap, in eV", "methods_and_checks": ["DFT, from structures that the learned potential PET-MAD proposed. Each semilocal functional has its own relaxations, and any other method is a single point on those of r²SCAN+rVV10. A film is a bulk cell, strained from its own composition's stress-free wurtzite phase. The gap counts a defect's level. The nearest checks against measurements follow. The HSE06 gap, against AlScN, AlBN, AlYN and ZnMgO films: 12% off on 13 values (mark 10%); the changes are 39% off; 7 of 8 go the right way. This missed our marks."], "members": [{"member": "n = 0 (Al32Sc16N48)", "r²SCAN+rVV10": 3.87, "r²SCAN": 3.89, "PBEsol": 3.41, "LDA": 3.37, "HSE06": 4.79}, {"member": "n = 4 (Al28Sc16La4N48)", "r²SCAN+rVV10": 3.01, "r²SCAN": 3.03, "PBEsol": 2.56, "LDA": 2.59, "HSE06": 3.84}, {"member": "n = 8 (Al24Sc16La8N48)", "r²SCAN+rVV10": 2.51, "r²SCAN": 2.53, "PBEsol": 2.12, "LDA": 2.14, "HSE06": 3.28}], "agreement": {"margin": 0.03, "all methods": {"on_each_member's_sign": {"agree": 3, "disagree": 0}, "on_each_pair's_order": {"agree": 3, "disagree": 0}}, "r²SCAN against r²SCAN+rVV10": {"on_each_member's_sign": {"agree": 3, "disagree": 0}, "on_each_pair's_order": {"agree": 3, "disagree": 0}, "mean_difference": 0.02, "mean_absolute_difference_as_percent_of_the_mean_size": 0.6, "mean_absolute_difference_in_changes_between_members_as_percent_of_their_mean_size": 0.0}, "PBEsol against r²SCAN+rVV10": {"on_each_member's_sign": {"agree": 3, "disagree": 0}, "on_each_pair's_order": {"agree": 3, "disagree": 0}, "mean_difference": -0.433, "mean_absolute_difference_as_percent_of_the_mean_size": 13.8, "mean_absolute_difference_in_changes_between_members_as_percent_of_their_mean_size": 5.1}, "LDA against r²SCAN+rVV10": {"on_each_member's_sign": {"agree": 3, "disagree": 0}, "on_each_pair's_order": {"agree": 3, "disagree": 0}, "mean_difference": -0.43, "mean_absolute_difference_as_percent_of_the_mean_size": 13.7, "mean_absolute_difference_in_changes_between_members_as_percent_of_their_mean_size": 9.6}, "HSE06 against r²SCAN+rVV10": {"on_each_member's_sign": {"agree": 3, "disagree": 0}, "on_each_pair's_order": {"agree": 3, "disagree": 0}, "mean_difference": 0.84, "mean_absolute_difference_as_percent_of_the_mean_size": 26.8, "mean_absolute_difference_in_changes_between_members_as_percent_of_their_mean_size": 11.0}}}, {"quantity": "the barrier to uniform reversal by the layered hexagonal structure, in meV per formula unit", "methods_and_checks": ["DFT, from structures that the learned potential PET-MAD proposed. Each semilocal functional has its own relaxations, and any other method is a single point on those of r²SCAN+rVV10. A film is a bulk cell, strained from its own composition's stress-free wurtzite phase. A barrier is its top over the starting state, so it leaves out the larger climb from any lower structure on the way. Barriers have no measured values. The nearest checks against measurements follow, for r²SCAN+rVV10. The steepest slope of a uniform reversal's energy against its polarisation, in stress-free cells, against alloy films' coercive fields: 4.0 times as large on 9 values (mark 50%). This missed our marks. In clamped AlScN it's 6 times. Films switch by nuclei and moving walls. That slope's relative changes, against those of coercive fields: the changes are 39% off; 12 of 14 go the right way. This met our marks."], "members": [{"member": "n = 0 (Al32Sc16N48)", "r²SCAN+rVV10": 299.1, "r²SCAN": 310.7, "PBEsol": 253.0, "LDA": 246.0, "HSE06": 296.8}, {"member": "n = 4 (Al28Sc16La4N48)", "r²SCAN+rVV10": 368.4, "r²SCAN": 374.8, "PBEsol": 318.9, "LDA": 318.5, "HSE06": 367.2}, {"member": "n = 8 (Al24Sc16La8N48)", "r²SCAN+rVV10": 295.1, "r²SCAN": 298.0, "PBEsol": 257.4, "LDA": 257.7, "HSE06": 298.1}], "agreement": {"margin": 2.0, "all methods": {"on_each_member's_sign": {"agree": 3, "disagree": 0}, "on_each_pair's_order": {"agree": 2, "disagree": 1}}, "r²SCAN against r²SCAN+rVV10": {"on_each_member's_sign": {"agree": 3, "disagree": 0}, "on_each_pair's_order": {"agree": 3, "disagree": 0}, "mean_difference": 6.97, "mean_absolute_difference_as_percent_of_the_mean_size": 2.2, "mean_absolute_difference_in_changes_between_members_as_percent_of_their_mean_size": 11.9}, "PBEsol against r²SCAN+rVV10": {"on_each_member's_sign": {"agree": 3, "disagree": 0}, "on_each_pair's_order": {"agree": 2, "disagree": 1}, "mean_difference": -44.4, "mean_absolute_difference_as_percent_of_the_mean_size": 13.8, "mean_absolute_difference_in_changes_between_members_as_percent_of_their_mean_size": 16.1}, "LDA against r²SCAN+rVV10": {"on_each_member's_sign": {"agree": 3, "disagree": 0}, "on_each_pair's_order": {"agree": 2, "disagree": 1}, "mean_difference": -46.8, "mean_absolute_difference_as_percent_of_the_mean_size": 14.6, "mean_absolute_difference_in_changes_between_members_as_percent_of_their_mean_size": 21.4}, "HSE06 against r²SCAN+rVV10": {"on_each_member's_sign": {"agree": 3, "disagree": 0}, "on_each_pair's_order": {"agree": 2, "disagree": 0, "too_close_to_tell": 1}, "mean_difference": -0.167, "mean_absolute_difference_as_percent_of_the_mean_size": 0.7, "mean_absolute_difference_in_changes_between_members_as_percent_of_their_mean_size": 7.2}}}, {"quantity": "the barrier on the lowest free path found, in meV per formula unit", "methods_and_checks": ["DFT, from structures that the learned potential PET-MAD proposed. Each semilocal functional has its own relaxations, and any other method is a single point on those of r²SCAN+rVV10. A film is a bulk cell, strained from its own composition's stress-free wurtzite phase. A barrier is its top over the starting state, so it leaves out the larger climb from any lower structure on the way. On a free path the rows of atoms needn't reverse in step, so its barrier depends on the cell's size. The main method is r²SCAN+rVV10. The other methods have only the saddle that is highest in the main one. Barriers have no measured values. The nearest checks against measurements follow, for r²SCAN+rVV10. The steepest slope of a uniform reversal's energy against its polarisation, in stress-free cells, against alloy films' coercive fields: 4.0 times as large on 9 values (mark 50%). This missed our marks. In clamped AlScN it's 6 times. Films switch by nuclei and moving walls. That slope's relative changes, against those of coercive fields: the changes are 39% off; 12 of 14 go the right way. This met our marks."], "members": [{"member": "n = 0 (Al32Sc16N48)", "r²SCAN+rVV10": 66.5, "r²SCAN": 63.1, "PBEsol": 65.1, "LDA": 67.3, "HSE06": 62.0}, {"member": "n = 4 (Al28Sc16La4N48)", "r²SCAN+rVV10": 61.5, "r²SCAN": 57.4, "PBEsol": 59.5, "LDA": 62.9, "HSE06": 56.7}, {"member": "n = 8 (Al24Sc16La8N48)", "r²SCAN+rVV10": 36.5, "r²SCAN": 33.4, "PBEsol": 33.1, "LDA": 35.3, "HSE06": 31.7}], "agreement": {"margin": 2.0, "all methods": {"on_each_member's_sign": {"agree": 3, "disagree": 0}, "on_each_pair's_order": {"agree": 3, "disagree": 0}}, "r²SCAN against r²SCAN+rVV10": {"on_each_member's_sign": {"agree": 3, "disagree": 0}, "on_each_pair's_order": {"agree": 3, "disagree": 0}, "mean_difference": -3.53, "mean_absolute_difference_as_percent_of_the_mean_size": 6.4, "mean_absolute_difference_in_changes_between_members_as_percent_of_their_mean_size": 3.3}, "PBEsol against r²SCAN+rVV10": {"on_each_member's_sign": {"agree": 3, "disagree": 0}, "on_each_pair's_order": {"agree": 3, "disagree": 0}, "mean_difference": -2.27, "mean_absolute_difference_as_percent_of_the_mean_size": 4.1, "mean_absolute_difference_in_changes_between_members_as_percent_of_their_mean_size": 6.7}, "LDA against r²SCAN+rVV10": {"on_each_member's_sign": {"agree": 3, "disagree": 0}, "on_each_pair's_order": {"agree": 3, "disagree": 0}, "mean_difference": 0.333, "mean_absolute_difference_as_percent_of_the_mean_size": 2.1, "mean_absolute_difference_in_changes_between_members_as_percent_of_their_mean_size": 8.7}, "HSE06 against r²SCAN+rVV10": {"on_each_member's_sign": {"agree": 3, "disagree": 0}, "on_each_pair's_order": {"agree": 3, "disagree": 0}, "mean_difference": -4.7, "mean_absolute_difference_as_percent_of_the_mean_size": 8.6, "mean_absolute_difference_in_changes_between_members_as_percent_of_their_mean_size": 1.0}}}, {"quantity": "the polarisation that reverses by the layered hexagonal structure, in μC/cm²", "methods_and_checks": ["DFT, from structures that the learned potential PET-MAD proposed. Each semilocal functional has its own relaxations, and any other method is a single point on those of r²SCAN+rVV10. A film is a bulk cell, strained from its own composition's stress-free wurtzite phase. The nearest checks against measurements follow, for r²SCAN+rVV10. The polarisation, against the remanent one of AlScN, AlBN, AlYN, AlGdN, GaScN and ZnMgO films: 7% off on 15 values (mark 10%); the changes are 37% off; 6 of 6 go the right way. This met our marks."], "members": [{"member": "n = 0 (Al32Sc16N48)", "r²SCAN+rVV10": 117.2, "r²SCAN": 117.7, "PBEsol": 115.6, "LDA": 116.3}, {"member": "n = 4 (Al28Sc16La4N48)", "r²SCAN+rVV10": 110.3, "r²SCAN": 110.5, "PBEsol": 108.9, "LDA": 109.9}, {"member": "n = 8 (Al24Sc16La8N48)", "r²SCAN+rVV10": 101.2, "r²SCAN": 101.2, "PBEsol": 99.8, "LDA": 100.9}], "agreement": {"margin": 0.3, "all methods": {"on_each_member's_sign": {"agree": 3, "disagree": 0}, "on_each_pair's_order": {"agree": 3, "disagree": 0}}, "r²SCAN against r²SCAN+rVV10": {"on_each_member's_sign": {"agree": 3, "disagree": 0}, "on_each_pair's_order": {"agree": 3, "disagree": 0}, "mean_difference": 0.233, "mean_absolute_difference_as_percent_of_the_mean_size": 0.2, "mean_absolute_difference_in_changes_between_members_as_percent_of_their_mean_size": 3.1}, "PBEsol against r²SCAN+rVV10": {"on_each_member's_sign": {"agree": 3, "disagree": 0}, "on_each_pair's_order": {"agree": 3, "disagree": 0}, "mean_difference": -1.47, "mean_absolute_difference_as_percent_of_the_mean_size": 1.3, "mean_absolute_difference_in_changes_between_members_as_percent_of_their_mean_size": 1.3}, "LDA against r²SCAN+rVV10": {"on_each_member's_sign": {"agree": 3, "disagree": 0}, "on_each_pair's_order": {"agree": 3, "disagree": 0}, "mean_difference": -0.533, "mean_absolute_difference_as_percent_of_the_mean_size": 0.5, "mean_absolute_difference_in_changes_between_members_as_percent_of_their_mean_size": 3.8}}}]}